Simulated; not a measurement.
{"property": "binding energies and charge levels of a defect pair", "host": "monoclinic ZrO₂", "formula": "ZrO2", "space_group": "P2_1/c", "defect": "Ge on a site of Zr next to La on a site of Zr", "symbol": "Ge_Zr–La_Zr", "method": "The defects' values and the gaps are calculated by DFT, and not measured. The main ones are the hybrid HSE06's, with PBE0's and r²SCAN's beside them where those were obtained. The program is the DFT code, a plane-wave PAW code, at 420 eV, with one mean-value k-point in each supercell. In every functional the cell is held at r²SCAN's lattice, and the host's sites and the distances between them are r²SCAN's. At each charge r²SCAN relaxed many starts in the small cell (sites, bonds made or broken, spins and random moves), and the best of those in the main cell. HSE06 then relaxed the best few at the charges that might be stable, with further starts where a carrier might settle on one atom. PBE0, whose gap is wider, relaxed HSE06's lowest states again. Charged cells have Kumagai and Oba's correction (Phys. Rev. B 89, 195205), by our own code, with the static permittivity. Band edges are the perfect crystal's in the same functional, a hybrid's from a coarse mesh plus r²SCAN's change to a fine one, and they aren't shifted to the measured gap. As a check of the size, r²SCAN's lowest structures were relaxed again in the large cell. There is no spin–orbit coupling, dispersion term or vibrational energy. Each run's spin is collinear and fixed. Open shells with no net spin were tried only on dangling bonds in a covalent crystal, or where some moments had turned over by themselves. Holes on separate anions were mostly tried only with parallel spins, so their net spin is undecided.", "known_error": "Against 60 measured levels of pairs, most of them in Si and none a deep one in an oxide, this method's HSE06 missed by 0.09 eV on average and by at most 0.42, so close levels or spins may be in the wrong order, and 14 of the 60 came out metastable or at or beyond a band's edge. Against 18 measured binding energies HSE06 missed by 0.21 eV on average and by at most 0.74, nearly always binding too strongly. Other functionals' values weren't checked against measurements. Levels in wide-gap oxides and nitrides are probably less sure, since they move with the share of exact exchange. The large cell moved about 95% of r²SCAN's levels and bindings by 0.09 eV or less, though it tends to move a layered host's further. Searching 61 defects again, with three times the random moves, found a lower state in HSE06 for 5 of them, by 0.2 to 0.5 eV, and at 7 of 183 stable charges.", "definitions": "The two parts are nearest neighbours of their kinds of site, and an interstitial lies beside its partner or on an atom beside it. A binding energy is the separate parts' energy less the pair's, so it's positive where they attract. At a fixed charge the parts share it in the cheapest way that their counted states allow, which may leave a hole (h⁺) or an electron (e⁻) to the crystal. At a given Fermi level each has its own stable charge, and electrons come and go at that level. A neutral defect is the lowest of its neutral state and its charged ones with their carriers given to the crystal, at the band's edge or self-trapped. Each charge has the lowest sites, shape and spin that were found for it, so a level may join states on unlike sites. Levels are thermodynamic. Stable charges, structures and unlabelled values are HSE06's. A level at or just beyond an edge is of a localised state, and may lie inside the real gap, above all where HSE06's is too narrow. Another functional's values are for the same charges, from its own valence band, and may lie outside its own gap. They're left out where no such state was obtained in it, or its lowest isn't counted. A state isn't counted if a carrier has over 30% of its weight spread on the far half of the atoms, so shallow, hydrogen-like levels are missing, and such a donor or acceptor shows as charged across the gap. Nor is one in which the host breaks down at an extreme charge, by joining its anions with more holes than the parts bring or by further atoms leaving their sites, though most that have a milder charge's shape do count, as do most pairs with v_O at +2. Such states weren't searched in full. A state's energy is its cell's less the perfect cell's, with its electrons exchanged at the valence band's top and no reservoir for its atoms. Its nearest atoms are in Å from its middle. An atom's moment is the spin in its share of the cell, which can be a neighbour's dangling bond's. A small v is a vacancy.", "notes_with_values_in_HSE06_unless_they_name_another_method": ["Some of these results are doubtful; see the notes after them."], "band_gap_eV": {"HSE06": 5.21, "PBE0": 5.97, "r2SCAN": 4.16}, "binding_energies": {"at_fixed_charge": [{"reaction": "Ge_Zr(+1) + La_Zr(+1) → Ge_Zr–La_Zr(+2)", "doubt": "Undecided, since in HSE06 it would move by -1.0 eV with the rearranged states that aren't counted.", "binding_eV": {"HSE06": 0.61, "PBE0": 0.61}}, {"reaction": "Ge_Zr(+1) + La_Zr(0) → Ge_Zr–La_Zr(+1)", "doubt": "Undecided, since in HSE06 it would move by +0.4 eV with the rearranged states that aren't counted.", "binding_eV": {"HSE06": 0.7, "PBE0": 0.7}}, {"reaction": "Ge_Zr(0) + La_Zr(0) → Ge_Zr–La_Zr(0)", "binding_eV": {"HSE06": 0.98, "PBE0": 0.98, "r2SCAN": 1.01, "r2SCAN_in_the_large_cell": 0.99}}, {"reaction": "Ge_Zr(0) + La_Zr(-1) → Ge_Zr–La_Zr(-1)", "binding_eV": {"HSE06": 0.59, "PBE0": 0.59, "r2SCAN": 0.62, "r2SCAN_in_the_large_cell": 0.6}}, {"reaction": "Ge_Zr(-2) + La_Zr(-1) → Ge_Zr–La_Zr(-3)", "binding_eV": {"HSE06": -0.14, "PBE0": -0.14, "r2SCAN": -0.15, "r2SCAN_in_the_large_cell": -0.17}}], "by_fermi_level_in_HSE06": [{"fermi_level": "the host's own trapped hole's", "reaction": "Ge_Zr(+1) + La_Zr(+2) + e⁻ → Ge_Zr–La_Zr(+2)", "binding_eV": {"HSE06": 0.51}}, {"fermi_level": "mid-gap", "reaction": "Ge_Zr(0) + La_Zr(-1) → Ge_Zr–La_Zr(-1)", "binding_eV": {"HSE06": 0.59}}, {"fermi_level": "the conduction band's bottom", "reaction": "Ge_Zr(-2) + La_Zr(-1) → Ge_Zr–La_Zr(-3)", "binding_eV": {"HSE06": -0.14}}], "between_neutral_defects_in_HSE06": {"binding_eV": {"HSE06": 0.98}, "with_their_carriers_in_the_crystal": []}, "further_apart_in_r2SCAN": {"charge": -1, "about": "Some pairings beyond nearest neighbours, on the nearest pair's kinds of site, each relaxed once at its spin, with no search. A negative energy means that it's bound more strongly.", "pairings": [{"sites_apart_Å": 4.56, "energy_above_the_nearest_pair_eV": {"r2SCAN": 0.65}}]}}, "stable_charges_in_HSE06": [2, 1, 0, -1, -3], "charge_transition_levels": [{"transition": "(+2/+1)", "above_valence_band_eV": {"HSE06": 0.26, "PBE0": 0.65}, "below_conduction_band_in_HSE06_eV": 4.94}, {"transition": "(+1/0)", "above_valence_band_eV": {"HSE06": 0.3, "PBE0": 0.68}, "below_conduction_band_in_HSE06_eV": 4.91}, {"transition": "(0/-1)", "above_valence_band_eV": {"HSE06": 1.12, "PBE0": 1.51, "r2SCAN": 0.55, "r2SCAN_in_the_large_cell": 0.57}, "below_conduction_band_in_HSE06_eV": 4.08}, {"transition": "(-1/-3)", "above_valence_band_eV": {"HSE06": 4.07, "PBE0": 4.46, "r2SCAN": 3.42, "r2SCAN_in_the_large_cell": 3.43}, "below_conduction_band_in_HSE06_eV": 1.14}], "levels_of_metastable_charges_between": [{"transition": "(-1/-2)", "above_valence_band_eV": {"HSE06": 4.47, "r2SCAN": 3.76}, "below_conduction_band_in_HSE06_eV": 0.74}, {"transition": "(-2/-3)", "above_valence_band_eV": {"HSE06": 3.67, "r2SCAN": 3.09}, "below_conduction_band_in_HSE06_eV": 1.53}], "parts_alone": {"Ge_Zr": {"stable_charges_in_HSE06": [1, 0, -2], "charge_transition_levels": [{"transition": "(+1/0)", "above_valence_band_eV": {"HSE06": 0.58, "PBE0": 0.96, "r2SCAN": 0.04, "r2SCAN_in_the_large_cell": 0.03}, "below_conduction_band_in_HSE06_eV": 4.63}, {"transition": "(0/-2)", "above_valence_band_eV": {"HSE06": 3.71, "PBE0": 4.09, "r2SCAN": 3.04, "r2SCAN_in_the_large_cell": 3.05}, "below_conduction_band_in_HSE06_eV": 1.5}], "levels_of_metastable_charges_between": [{"transition": "(0/-1)", "above_valence_band_eV": {"HSE06": 3.96, "PBE0": 4.35, "r2SCAN": 3.24, "r2SCAN_in_the_large_cell": 3.25}, "below_conduction_band_in_HSE06_eV": 1.25}, {"transition": "(-1/-2)", "above_valence_band_eV": {"HSE06": 3.46, "PBE0": 3.84, "r2SCAN": 2.84, "r2SCAN_in_the_large_cell": 2.84}, "below_conduction_band_in_HSE06_eV": 1.75}]}, "La_Zr": {"stable_charges_in_HSE06": [2, 1, 0, -1], "charge_transition_levels": [{"transition": "(+2/+1)", "above_valence_band_eV": {"HSE06": 0.28, "PBE0": 0.66}, "below_conduction_band_in_HSE06_eV": 4.93}, {"transition": "(+1/0)", "above_valence_band_eV": {"HSE06": 0.36, "PBE0": 0.74, "r2SCAN": -0.12, "r2SCAN_in_the_large_cell": -0.11}, "below_conduction_band_in_HSE06_eV": 4.85}, {"transition": "(0/-1)", "above_valence_band_eV": {"HSE06": 0.73, "PBE0": 1.11, "r2SCAN": 0.16, "r2SCAN_in_the_large_cell": 0.18}, "below_conduction_band_in_HSE06_eV": 4.47}]}}, "states": [{"method": "HSE06", "charge": 2, "stable_for_fermi_levels_eV": [0.0, 0.26], "net_spin_μB": 3, "structure": "One Ge lies 0.31 Å from a 7-fold site of Zr, with 6 O at 1.87 to 2.05 Å. One La lies 0.31 Å from a 7-fold site of Zr, with 7 O at 2.34 to 2.50 Å. Those two atoms are 3.79 Å apart. Its largest moments, in μB, are 0.82 on O, 0.57 on O, 0.53 on O, 0.42 on O and 0.39 on O.", "energy_eV": {"HSE06": -2168.771}, "of_which_Kumagai_Oba_correction_eV": 0.23, "nearest_atoms": ["Ge 1.34 1.31 -0.28", "La -1.34 -1.31 0.28", "O 0.80 -0.12 0.80", "O -0.32 2.18 -0.35", "O 2.35 2.62 -1.29", "O 0.53 0.41 -1.80", "O 2.07 2.34 1.20", "O 2.84 0.10 -0.95", "O -0.68 -2.16 2.36", "O -0.40 -3.43 -0.20", "O -2.46 0.14 -1.21", "O -2.72 0.16 1.61", "O -2.64 -2.62 -1.36", "O -3.13 -2.64 1.41", "O 2.69 -0.17 1.84", "O -4.73 0.31 -1.92", "O 0.12 -5.55 0.62"], "next_state_found": {"method": "HSE06", "higher_by_eV": {"HSE06": 0.08}, "net_spin_μB": 3, "structure": "One Ge lies 0.34 Å from a 7-fold site of Zr, with 6 O at 1.86 to 2.09 Å. One La lies 0.35 Å from a 7-fold site of Zr, with 8 O at 2.27 to 3.27 Å. Those two atoms are 3.80 Å apart. Its largest moments, in μB, are 0.81 on O, 0.54 on O, 0.51 on O, 0.47 on O and 0.42 on O."}}, {"method": "HSE06", "charge": 1, "stable_for_fermi_levels_eV": [0.26, 0.3], "net_spin_μB": 2, "structure": "One Ge lies 0.32 Å from a 7-fold site of Zr, with 6 O at 1.87 to 2.06 Å. One La lies 0.30 Å from a 7-fold site of Zr, with 7 O at 2.30 to 2.51 Å. Those two atoms are 3.82 Å apart. Its largest moments, in μB, are 0.56 on O, 0.51 on O, 0.43 on O and 0.40 on O.", "energy_eV": {"HSE06": -2168.509}, "of_which_Kumagai_Oba_correction_eV": 0.06, "nearest_atoms": ["Ge 1.34 1.33 -0.29", "La -1.34 -1.33 0.29", "O -0.31 2.20 -0.36", "O 0.80 -0.11 0.78", "O 0.55 0.44 -1.81", "O 2.35 2.63 -1.30", "O 2.07 2.35 1.19", "O 2.85 0.11 -0.95", "O -2.36 0.14 -1.16", "O -0.69 -2.16 2.39", "O -0.42 -3.44 -0.20", "O -2.73 0.15 1.61", "O -2.68 -2.59 -1.36", "O -3.14 -2.64 1.41", "O 2.68 -0.16 1.83", "O 0.12 -5.54 0.60"]}, {"method": "HSE06", "charge": 0, "stable_for_fermi_levels_eV": [0.3, 1.12], "net_spin_μB": 1, "structure": "One Ge lies 0.32 Å from a 7-fold site of Zr, with 6 O at 1.87 to 2.03 Å. One La lies 0.31 Å from a 7-fold site of Zr, with 7 O at 2.24 to 2.52 Å. Those two atoms are 3.81 Å apart. Its largest moments, in μB, are 0.55 on O and 0.41 on O.", "energy_eV": {"HSE06": -2168.207}, "of_which_Kumagai_Oba_correction_eV": 0, "nearest_atoms": ["Ge 1.34 1.32 -0.29", "La -1.34 -1.32 0.29", "O -0.31 2.19 -0.36", "O 0.80 -0.10 0.80", "O 2.35 2.63 -1.30", "O 2.07 2.34 1.19", "O 0.54 0.42 -1.81", "O 2.84 0.12 -0.94", "O -0.32 -3.18 -0.42", "O -2.37 0.15 -1.17", "O -0.68 -2.18 2.39", "O -2.76 0.18 1.63", "O -2.72 -2.58 -1.36", "O -3.15 -2.64 1.42", "O 2.68 -0.17 1.83"], "next_state_found": {"method": "HSE06", "higher_by_eV": {"HSE06": 0.54}, "net_spin_μB": 1, "structure": "One Ge lies on a 7-fold site of Zr, with 6 O at 1.83 to 2.04 Å. One La lies 0.32 Å from a 7-fold site of Zr, with 7 O at 2.25 to 2.53 Å. Those two atoms are 3.73 Å apart. Its largest moments, in μB, are 0.82 on O."}}, {"method": "HSE06", "charge": -1, "stable_for_fermi_levels_eV": [1.12, 4.07], "net_spin_μB": 0, "structure": "One Ge lies on a 7-fold site of Zr, with 6 O at 1.82 to 2.04 Å. One La lies on a 7-fold site of Zr, with 7 O at 2.26 to 2.50 Å. Those two atoms are 3.76 Å apart.", "energy_eV": {"HSE06": -2167.084}, "of_which_Kumagai_Oba_correction_eV": 0.094, "nearest_atoms": ["Ge 1.33 1.30 -0.27", "La -1.33 -1.30 0.27", "O 0.61 -0.05 0.72", "O -0.26 2.28 -0.42", "O 2.09 2.35 1.16", "O 0.59 0.49 -1.89", "O 2.85 0.15 -0.93", "O 2.41 2.67 -1.32", "O -0.28 -3.16 -0.45", "O -2.33 0.19 -1.21", "O -0.62 -2.16 2.35", "O -2.74 0.22 1.61", "O -3.13 -2.61 1.40", "O -2.69 -2.56 -1.41", "O 2.84 -0.16 1.87"]}, {"method": "HSE06", "charge": -2, "stable_for_fermi_levels_eV": null, "net_spin_μB": 1, "structure": "One Ge lies 0.31 Å from a 7-fold site of Zr, with 3 O at 1.81 to 1.91 Å. One La lies on a 7-fold site of Zr, with 7 O at 2.26 to 2.46 Å. Those two atoms are 3.66 Å apart. Its largest moments, in μB, are 0.45 on Ge.", "energy_eV": {"HSE06": -2162.613}, "of_which_Kumagai_Oba_correction_eV": 0.298}, {"method": "HSE06", "charge": -3, "stable_for_fermi_levels_eV": [4.07, 5.21], "net_spin_μB": 0, "structure": "One Ge lies 0.36 Å from a 7-fold site of Zr, with 3 O at 1.93 to 2.02 Å. One La lies on a 7-fold site of Zr, with 7 O at 2.28 to 2.47 Å. Those two atoms are 3.46 Å apart.", "energy_eV": {"HSE06": -2158.939}, "of_which_Kumagai_Oba_correction_eV": 0.731, "nearest_atoms": ["Ge -1.25 1.18 -0.24", "La 1.25 -1.18 0.24", "O -2.83 2.27 -0.42", "O -2.14 -0.32 0.63", "O -1.82 0.48 -2.04", "O 0.70 0.13 -1.55", "O 3.28 -0.22 0.65", "O 2.54 -3.00 -0.49", "O 0.19 0.19 1.84", "O -0.37 -2.59 1.38", "O 2.17 -2.08 2.33", "O 0.08 -2.52 -1.47", "O -0.13 2.92 1.46", "O 0.36 2.98 -1.46"], "next_state_found": {"method": "HSE06", "higher_by_eV": {"HSE06": 0.03}, "net_spin_μB": 0, "structure": "One Ge lies 0.35 Å from a 7-fold site of Zr, with 3 O at 1.87 to 2.04 Å. One La lies on a 7-fold site of Zr, with 7 O at 2.25 to 2.49 Å. Those two atoms are 3.82 Å apart."}}], "search": {"charges_tried": [-5, -4, -3, -2, -1, 0, 1, 2], "r2SCAN_relaxations_in_the_small_cell": 437, "r2SCAN_relaxations_in_the_main_cell": 49, "HSE06_relaxations": 27}, "host_crystal": {"lattice": "relaxed in r²SCAN", "primitive_cell_Å": ["5.1540 0.0000 -0.0098", "0.0000 5.2256 0.0000", "-0.8618 0.0000 5.2606"], "atoms_Å": ["Zr 0.9036 0.2201 1.5249", "Zr 3.3885 5.0055 3.7259", "Zr 3.8195 2.8328 1.0956", "Zr 0.4727 2.3927 4.1552", "O -0.1904 3.8812 2.7459", "O 4.4826 1.3444 2.5049", "O 4.0516 1.2684 5.1352", "O 0.2405 3.9572 0.1156", "O 1.6574 0.8734 3.4432", "O 2.6348 4.3522 1.8076", "O 2.2039 3.4861 4.4379", "O 2.0883 1.7394 0.8129"], "static_permittivity_in_r2SCAN_xx_yy_zz": [22.5, 21.0, 16.8], "supercells": {"small": {"atoms": 72, "nearest_image_Å": 9.6}, "main": {"atoms": 144, "nearest_image_Å": 12.5, "matrix": [[-1, -2, -1], [1, -2, 1], [-2, 1, 1]], "k_point": [0.23, -0.23, 0.208]}, "large": {"atoms": 288, "nearest_image_Å": 16}}}, "notes_on_the_results": {"notes_with_values_in_HSE06_unless_they_name_another_method": ["Ge_Zr–La_Zr(+1) has a state in which atoms of the host have joined or left their sites to take the further holes, which isn't counted. It would lie under the less positive charges for a Fermi level below 1.28 eV. The state that is given lies 1.14 eV above it.", "La_Zr(+1) has a state in which atoms of the host have joined or left their sites to take the further holes, which isn't counted. It would lie under the less positive charges for a Fermi level below 1.02 eV. The state that is given lies 0.96 eV above it.", "La_Zr(+2) has a state in which atoms of the host have joined or left their sites to take the further holes, which isn't counted. It would lie under the less positive charges for a Fermi level below 0.73 eV. The state that is given lies 0.82 eV above it.", "In HSE06 the host traps a hole by itself, 0.17 eV from the band's edge, so a further one that a defect holds no more than 0.05 eV deeper isn't counted."]}, "run_times": ["search of many r²SCAN relaxations, four at a time, in the small cell, 10 runs (72 atoms): 504 to 1,376 s each on 16 vCPUs (AMD EPYC).", "r²SCAN relaxation, in the main cell, 51 runs: 39 to 394 s each on 8 vCPUs (AMD EPYC, Intel Xeon).", "HSE06 band edges, in the primitive cell (12 atoms): 15 s on 32 vCPUs (AMD EPYC).", "r²SCAN band edges, in the primitive cell, 2 runs (12 atoms): 4 to 33 s each on 32 vCPUs (AMD EPYC).", "HSE06 relaxation, in the main cell, 28 runs: 6 to 32 s each on one H100.", "r²SCAN relaxation, in the large cell, 5 runs: 4 to 9 s each on one H100.", "PBE0 relaxation, in the main cell, 6 runs: 6 to 10 s each on one H100.", "PBE0 band edges, in the primitive cell (12 atoms): 13 s on 32 vCPUs (AMD EPYC)."]}